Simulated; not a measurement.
{"formula": "CuP15", "space_group": "P-1", "property": "band gap under pressure", "method": {"name": "r²SCAN+rVV10, from cells of slightly less and more volume with the shape and atoms relaxed, at 0 K", "program": "dft", "known_error": "In our tests of r²SCAN on nine mostly stiff crystals without moments, the gap's dE/d ln V was on average 1.0 eV from the measured one and its dE/dP 7 meV per GPa, though a soft crystal's error per GPa can be many times that."}, "notes": ["Its molecules, chains or layers are only weakly bound to one another, so the modulus, and any slope per GPa, is rough.", "The remaining notes are on the crystal's structure and ground state.", "The gap in r²SCAN+rVV10 is typically 20 to 30% too narrow, by our tests."], "values": {"gap_slope_with_pressure_meV_per_GPa": null, "gap_slope_with_log_volume_eV": null, "least_direct_gap_slope_with_log_volume_eV": null, "hydrostatic_bulk_modulus_GPa": 19.6}, "structure": {"cell": {"a": 6.981, "b": 8.866, "c": 10.96, "alpha": 101.86, "beta": 97.26, "gamma": 105.4}, "sites": [["Cu", "2i", 0.129, 0.2741, 0.4928], ["P", "2i", 0.0593, 0.4493, 0.2167], ["P", "2i", 0.0404, 0.8353, 0.3623], ["P", "2i", 0.1047, 0.658, 0.6455], ["P", "2i", 0.111, 0.2277, 0.841], ["P", "2i", 0.161, 0.837, 0.0756], ["P", "2i", 0.1881, 0.0902, 0.1617], ["P", "2i", 0.1862, 0.4904, 0.8987], ["P", "2i", 0.2466, 0.6822, 0.3429], ["P", "2i", 0.2557, 0.0893, 0.3668], ["P", "2i", 0.2947, 0.8848, 0.7806], ["P", "2i", 0.3278, 0.5299, 0.6034], ["P", "2i", 0.4063, 0.7825, 0.205], ["P", "2i", 0.4457, 0.5481, 0.8], ["P", "2i", 0.4755, 0.1925, 0.1055], ["P", "2i", 0.4592, 0.9913, 0.6473]], "relaxed_in": "r²SCAN+rVV10", "starting_structure": "a guess, made by putting other elements into another crystal's structure, and relaxing or resizing it with learned potentials"}, "ground_state": {"method": "r²SCAN+rVV10", "program": "dft", "energy_above_hull_meV_per_atom": 30, "band_gap_eV": 1.29, "magnetic_order": "none"}, "notes_on_the_results": {"notes": ["With 2% less and more volume (steps of 0.02 in ln V), and the shape and atoms relaxed, the pressure changes by +0.42 and −0.36 GPa, which is a bulk modulus of 19.6 GPa. Each 1% of volume changes a by 0.46%, b by 0.22% and c by 0.36%, and the angles too.", "The r²SCAN+rVV10 gap changes by −78 meV when squeezed and by +39 meV when stretched. Those make no single slope, as the bottom of the conduction bands moves to another k-point when squeezed. The squeezed side alone gives a dE/d ln V of 3.90 eV and the stretched side 1.95, and neither counts as a result.", "The least direct gap is given no slope, since the cell folds the bands of a smaller one."]}, "run_times": {"this_property": ["r²SCAN+rVV10 relaxation in a fixed cell, 11 runs (32 atoms, 72 k-points): from 21 s (3 steps) to 70 s (6 steps) on 16 vCPUs (AMD EPYC), summing to 9.9 min.", "r²SCAN+rVV10 single point with band energies, 3 runs (32 atoms): from 22 s (16 k-points, bands at 54 k-points) to 34 s (16 k-points, bands at 84 k-points) on 16 vCPUs (AMD EPYC), summing to 87 s.", "Together these used 3.0 vCPU-hours."]}}